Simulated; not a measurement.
{"formula": "Y4Ni3Pt", "space_group": "Pm", "property": "plasma frequency and Fermi velocity", "method": {"name": "r²SCAN", "program": "The DFT code and BoltzTraP2 26.3.1", "known_error": "In our tests on 28 metals, its plasma frequencies missed the measured ones by 13% in the median and were mostly too high, most of all in the magnets Fe and FeSn, at 1.7 and 2.6 times the measured."}, "notes": ["BoltzTraP2 interpolated the bands from 872 irreducible k-points. The sums over the Fermi surface are at 300 K, without spin–orbit coupling. The plasma frequency is Drude's, unscreened. All electrons are taken to have one mean free path λ, which isn't calculated. Correlations that make electrons heavier are left out."], "structure": {"cell": {"a": 5.499, "b": 4.189, "c": 7.177, "beta": 89.97}, "sites": [["Y", "1a", 0, 0, 0], ["Y", "1a", 0.2354, 0, 0.5078], ["Y", "1b", 0.4976, 0.5, 0.1418], ["Y", "1b", 0.7301, 0.5, 0.6455], ["Ni", "1a", 0.4849, 0, 0.8588], ["Ni", "1a", 0.7277, 0, 0.3664], ["Ni", "1b", 0.25, 0.5, 0.7906], ["Pt", "1b", -0.002, 0.5, 0.2848]], "relaxed_in": "r²SCAN", "starting_structure": "a calculated one from the Open Quantum Materials Database"}, "values": {"plasma_frequency_eV": 3.47, "rms_fermi_velocity_1e5_m_per_s": 3.63, "resistivity_times_mean_free_path_1e-16_ohm_m2": 16.0, "lowest_plasma_frequency_eV": 2.63, "highest_plasma_frequency_eV": 3.95, "resistivity_times_mean_free_path_along_best_axis_1e-16_ohm_m2": 12.8, "resistivity_times_mean_free_path_along_worst_axis_1e-16_ohm_m2": 25.5}, "ground_state": {"method": "r²SCAN", "program": "dft", "energy_above_hull_meV_per_atom": 1, "magnetic_order": "none"}, "notes_on_the_results": {"notes": ["The plasma frequency is 3.95 eV along b, 3.70 along c and 2.63 along a, with a root mean square of 3.47. On their own k-mesh, these sums have 0.72 states per eV and atom at the Fermi level.", "The resistivity times λ is 12.8 × 10⁻¹⁶ Ω m² along b, 14.3 along c and 25.5 along a, with a harmonic mean of 16.0."]}, "run_times": {"this_property": ["r²SCAN single point with band energies, 5 runs (8 atoms, 280 k-points): from 19 s (bands at 126 k-points) to 29 s (bands at 872 k-points) on 16 vCPUs (AMD EPYC), summing to 1.9 min.", "BoltzTraP2, band interpolation and Boltzmann transport, 3 runs (8 atoms, 4 bands): from 4 s (126 irreducible k-points) to 5 s (872 irreducible k-points) on 4 vCPUs, summing to 13 s.", "Together these used 31 vCPU-minutes."]}}